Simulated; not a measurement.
{"material": "amorphous SiO₂/largely crystalline HfO₂ with an oxide layer of 50% Gd and 50% Zr", "family": "dipole layers between amorphous silica and largely crystalline hafnia", "design": {"dopant": "Gd", "codopant": "Zr", "share": 50}, "added_cations_1e14_per_cm2": {"Gd": 3.63, "Zr": 3.63}, "method": "Learned potentials made this structure. NEP89 quenched the two films, and PET-MAD relaxed them, and then, with every mass set to 25 u, melted the middle of the stack at 5000 K, held it at 3200 K for 4.5 ps, cooled it to 1400 K in 9 ps and then to 100 K, and relaxed it. r²SCAN in VASP at 420 eV (PAW, Γ point, dipole correction) then relaxed it for up to 12 steps, towards 0.12 eV/Å. Atoms tagged 0 stayed where the potentials put them, and those tagged 2 moved as one body. A threshold shift is the vacuum step of a blank, which is the same stack with a layer of HfO₂, less this stack's. The learned potential is poor for open 4f shells, so it melted Y in place of Gd, and only the DFT relaxation tells the two apart. There Gd is trivalent, with its 4f electrons held in the core, so their levels are left out of the gap. Our DFT code has no PAW file of Eu, Gd or Yb with 4f in the core, so VASP calculated these cells. The undoped ones are our DFT code's.", "check_against_measurements": "This method missed its check: for six elements, differences between mean shifts were 0.32 V off, where 0.25 was allowed and predicting no change gives 0.44. That supports a large change's direction, and not its size. The other quantities are unchecked. Measured with Gd alone, in other stacks: about −0.35 V from a cap of unknown dose, though +0.11 V without the gate's silicon overlayer (Caraveo-Frescas et al., Applied Physics Letters, 2012). No measured shift was compared for Zr.", "limits": "There is no silicon channel, gate metal or fixed charge, and the layer was put at the interface by hand. The potentials have no explicit long-range electrostatics. PET-MAD's energies favour large dipoles more than r²SCAN's do, so it probably exaggerates differences between layers. The slab's free faces can set its gap. The melt's height is fixed by an assumed volume for each oxide, which the added thickness mostly repeats.", "note": "This is one small glass. Its step scatters from glass to glass by 0.6 to 1.2 V, depending on the layer, so only the mean of many is a prediction. A state's shares are of its weight inside VASP's PAW spheres, and another division would give other shares.", "zero_of_the_shifts": "The blank only adds HfO₂ to HfO₂, which should shift nothing, yet its vacuum step lies 0.26 ± 0.05 V from that of the stack with no layer, for an unknown cause. So the zero of these shifts is unsure by about that much, and those from the blank were mostly more negative than the measured ones. This layer's mean shift is negative from the blank and positive from the stack with no layer, so the calculation doesn't show which way it moves a threshold.", "threshold_shift_of_all_cells_V": {"mean": -0.202, "standard_error": 0.063, "cells": 128, "mean_from_the_stack_with_no_layer": 0.063}, "r2SCAN": {"vacuum_step_hafnia_less_silica_eV": -2.086, "slab_gap_eV": 3.89, "highest_filled_state_shares": {"Si": 0.01, "O": 0.93, "Hf": 0.01, "Gd": 0.04, "Zr": 0.0}, "lowest_empty_state_shares": {"Si": 0.0, "O": 0.2, "Hf": 0.32, "Gd": 0.06, "Zr": 0.43}, "threshold_shift_V": 0.307, "largest_force_left_eV_per_angstrom": 0.202, "dopants": {"Gd": {"effective_coordination_number": 5.07, "oxygen_bond_angstrom": 2.27, "share_of_its_oxygens_on_Si": 0.17, "share_of_its_oxygens_on_Hf": 0.61}, "Zr": {"effective_coordination_number": 4.66, "oxygen_bond_angstrom": 2.061, "share_of_its_oxygens_on_Si": 0.06, "share_of_its_oxygens_on_Hf": 0.65}}, "Si_O_Si_bridges": 44, "oxygens_on_one_Si": 8, "O_O_bonds": 0}, "structure_from_the_learned_potentials": {"cell_angstrom": [10.5, 10.5, 29.0], "elements": "Si O O Si O O O O O O O O O O Si O O O O Si O Si O Si O O O Si O O Si O Si Si O O O O O Si O O Si Si Si Si Si O O O O O O Si Si O O O Si Si Si Si O O O O O O Si Si O O O O O Hf O O Hf Hf O O O Hf Hf O Hf O Hf O O Hf O O O O O O O O O O Hf Hf O Hf O Hf Hf Hf O O Hf O O O O O O O O Hf O O O O O O Hf O O Hf O Hf Hf O Hf O Hf Hf Hf O O O Gd O O O Zr O Gd Gd O O Zr O Zr O O O O O O Zr Gd O", "tags": "0110000011001011011111110101001001100110111010111110011011000011000001101222211212122212221112222212212111211111211122111211212112221111222121221111111111111111111111", "positions_angstrom": [[5.218, 5.362, 7.793], [1.29, 6.189, 11.472], [8.023, 3.902, 9.033], [4.324, 3.213, 5.904], [1.137, 1.319, 5.72], [6.629, 0.207, 5.923], [0.399, 10.289, 7.874], [4.559, 6.758, 7.234], [2.372, 4.321, 9.872], [4.096, 2.126, 11.574], [2.836, 3.386, 5.262], [2.194, 7.564, 6.45], [0.846, 8.092, 9.69], [7.838, 1.337, 8.04], [1.552, 3.079, 9.193], [9.664, 5.957, 9.87], [4.456, 1.588, 6.033], [9.104, 9.31, 9.675], [6.281, 6.599, 11.429], [8.365, 1.465, 12.023], [5.346, 5.35, 9.373], [4.548, 9.678, 9.171], [3.83, 10.499, 10.293], [5.663, 2.434, 11.365], [0.028, 6.51, 5.302], [6.716, 1.516, 12.212], [10.154, 7.907, 7.455], [0.144, 6.986, 10.675], [5.563, 3.87, 5.028], [4.366, 4.037, 7.327], [2.947, 1.03, 11.142], [4.326, 9.26, 6.082], [7.028, 4.199, 5.73], [9.434, 4.683, 8.872], [9.785, 7.88, 11.744], [3.38, 8.829, 8.446], [7.637, 2.713, 5.938], [5.675, 8.672, 9.761], [6.062, 0.605, 15.063], [1.472, 2.885, 5.999], [5.885, 4.02, 11.671], [7.327, 8.826, 11.79], [5.914, 8.188, 11.298], [0.607, 7.782, 6.132], [2.404, 5.0, 11.351], [0.201, 0.11, 6.253], [8.844, 9.148, 11.304], [6.105, 2.26, 9.797], [2.332, 0.203, 12.361], [3.544, 4.391, 16.084], [4.674, 8.55, 12.204], [1.792, 2.91, 7.59], [9.182, 0.542, 5.942], [5.345, 5.371, 10.983], [7.647, 2.334, 9.295], [9.522, 5.233, 7.351], [4.574, 1.802, 16.71], [1.892, 1.777, 10.105], [10.381, 8.952, 8.687], [7.81, 1.194, 6.438], [5.103, 0.162, 6.475], [3.623, 8.076, 7.021], [0.007, 3.539, 9.26], [8.62, 1.818, 10.463], [5.194, 0.178, 8.082], [0.514, 9.245, 5.418], [6.644, 5.122, 7.025], [0.252, 3.848, 5.526], [9.777, 5.136, 5.764], [5.569, 2.119, 15.351], [2.184, 3.988, 12.574], [8.309, 4.967, 5.042], [0.266, 9.943, 20.274], [5.416, 8.595, 22.147], [5.417, 5.876, 21.963], [1.919, 7.13, 23.544], [1.918, 5.877, 21.963], [9.196, 4.613, 16.087], [8.79, 5.685, 19.787], [5.414, 1.875, 23.536], [7.175, 9.835, 20.318], [3.664, 0.582, 23.901], [5.034, 8.362, 14.864], [7.165, 9.713, 22.433], [0.166, 4.468, 22.45], [1.913, 3.35, 22.154], [3.769, 8.441, 18.973], [7.162, 3.022, 23.97], [8.913, 1.875, 23.538], [8.916, 3.353, 22.157], [1.553, 1.944, 14.781], [3.907, 3.384, 17.827], [0.114, 1.943, 19.549], [7.165, 8.277, 23.966], [1.909, 0.626, 21.949], [8.92, 5.881, 21.969], [8.912, 0.628, 21.95], [1.918, 8.597, 22.146], [5.358, 10.016, 18.311], [0.163, 3.022, 23.972], [5.414, 0.624, 21.948], [10.362, 1.748, 16.634], [3.666, 4.465, 22.443], [1.846, 0.913, 19.882], [7.109, 4.84, 20.462], [5.449, 5.713, 19.709], [3.667, 8.278, 23.965], [2.019, 5.694, 19.601], [4.896, 9.951, 16.217], [2.725, 3.449, 14.392], [3.753, 6.31, 18.412], [3.702, 4.765, 20.359], [5.416, 7.129, 23.545], [7.164, 1.766, 19.519], [5.546, 7.743, 19.637], [4.603, 2.749, 14.238], [7.162, 0.58, 23.905], [3.669, 5.833, 23.917], [9.14, 7.646, 19.361], [3.646, 8.503, 17.07], [1.022, 4.642, 15.054], [3.667, 9.713, 22.429], [3.717, 1.906, 19.386], [0.174, 4.927, 20.176], [7.167, 5.834, 23.923], [2.133, 7.214, 14.849], [8.917, 8.6, 22.155], [3.587, 9.987, 20.334], [8.883, 0.766, 19.806], [5.416, 3.349, 22.151], [0.174, 5.834, 23.926], [1.912, 1.875, 23.537], [9.101, 10.497, 12.161], [5.468, 0.819, 19.831], [7.315, 8.521, 18.668], [6.304, 6.072, 15.704], [0.168, 9.715, 22.431], [0.161, 0.58, 23.906], [8.919, 7.132, 23.551], [0.231, 8.627, 18.483], [7.165, 4.467, 22.448], [9.026, 7.232, 15.0], [3.664, 3.023, 23.966], [0.171, 8.278, 23.965], [3.945, 6.612, 16.041], [6.777, 3.082, 15.847], [1.786, 10.414, 18.153], [8.597, 4.154, 18.518], [1.273, 0.286, 16.201], [9.03, 2.472, 13.04], [3.095, 8.988, 13.483], [10.005, 2.999, 14.777], [8.936, 9.918, 18.352], [0.382, 8.991, 16.46], [7.362, 4.672, 16.911], [5.605, 4.263, 18.225], [0.353, 6.5, 15.637], [0.534, 6.448, 17.664], [7.228, 6.389, 18.375], [1.877, 7.767, 19.488], [3.848, 5.706, 11.51], [2.062, 4.003, 18.405], [3.067, 10.295, 15.324], [7.107, 7.715, 15.032], [0.015, 3.554, 17.884], [6.908, 8.752, 16.681]]}, "structure_after_r2SCAN": {"cell_angstrom": [10.5, 10.5, 29.0], "elements": "Si O O Si O O O O O O O O O O Si O O O O Si O Si O Si O O O Si O O Si O Si Si O O O O O Si O O Si Si Si Si Si O O O O O O Si Si O O O Si Si Si Si O O O O O O Si Si O O O O O Hf O O Hf Hf O O O Hf Hf O Hf O Hf O O Hf O O O O O O O O O O Hf Hf O Hf O Hf Hf Hf O O Hf O O O O O O O O Hf O O O O O O Hf O O Hf O Hf Hf O Hf O Hf Hf Hf O O O Gd O O O Zr O Gd Gd O O Zr O Zr O O O O O O Zr Gd O", "tags": "0110000011001011011111110101001001100110111010111110011011000011000001101222211212122212221112222212212111211111211122111211212112221111222121221111111111111111111111", "positions_angstrom": [[5.218, 5.362, 7.793], [1.327, 6.256, 11.424], [8.066, 3.902, 9.047], [4.324, 3.213, 5.904], [1.137, 1.319, 5.72], [6.629, 0.207, 5.923], [0.399, 10.289, 7.874], [4.559, 6.758, 7.234], [2.458, 4.449, 9.801], [4.234, 2.174, 11.614], [2.836, 3.386, 5.262], [2.194, 7.564, 6.45], [0.864, 8.129, 9.685], [7.838, 1.337, 8.04], [1.61, 3.194, 9.174], [9.646, 6.024, 9.87], [4.456, 1.588, 6.033], [9.111, 9.325, 9.695], [6.362, 6.67, 11.38], [8.509, 1.545, 12.062], [5.388, 5.358, 9.364], [4.514, 9.719, 9.195], [3.771, 10.533, 10.323], [5.791, 2.502, 11.398], [0.028, 6.51, 5.302], [6.861, 1.63, 12.275], [10.154, 7.907, 7.455], [0.151, 7.032, 10.669], [5.563, 3.87, 5.028], [4.366, 4.037, 7.327], [3.003, 1.19, 11.146], [4.326, 9.26, 6.082], [7.028, 4.199, 5.73], [9.448, 4.731, 8.883], [9.807, 7.918, 11.759], [3.38, 8.829, 8.446], [7.637, 2.713, 5.938], [5.657, 8.767, 9.85], [6.297, 1.363, 15.163], [1.472, 2.885, 5.999], [6.01, 4.098, 11.648], [7.361, 8.903, 11.87], [5.947, 8.246, 11.361], [0.607, 7.782, 6.132], [2.474, 5.117, 11.284], [0.201, 0.11, 6.253], [8.875, 9.195, 11.329], [6.19, 2.243, 9.839], [2.331, 0.501, 12.417], [3.672, 5.06, 16.132], [4.748, 8.551, 12.343], [1.792, 2.91, 7.59], [9.182, 0.542, 5.942], [5.431, 5.433, 10.964], [7.72, 2.328, 9.307], [9.522, 5.233, 7.351], [4.76, 2.546, 16.771], [1.987, 1.933, 10.107], [10.381, 8.952, 8.687], [7.81, 1.194, 6.438], [5.103, 0.162, 6.475], [3.623, 8.076, 7.021], [0.07, 3.648, 9.298], [8.721, 1.845, 10.478], [5.194, 0.178, 8.082], [0.514, 9.245, 5.418], [6.644, 5.122, 7.025], [0.252, 3.848, 5.526], [9.777, 5.136, 5.764], [5.747, 2.864, 15.405], [2.237, 4.14, 12.535], [8.309, 4.967, 5.042], [0.426, 10.745, 20.307], [5.57, 9.422, 22.16], [5.571, 6.703, 21.975], [2.073, 7.957, 23.557], [2.072, 6.704, 21.975], [9.383, 5.297, 16.032], [8.957, 6.468, 19.803], [5.568, 2.702, 23.549], [7.336, 10.63, 20.349], [3.818, 1.409, 23.913], [5.257, 9.151, 14.91], [7.319, 10.54, 22.446], [0.32, 5.294, 22.463], [2.067, 4.177, 22.167], [3.922, 9.208, 19.008], [7.316, 3.849, 23.983], [9.067, 2.702, 23.551], [9.069, 4.18, 22.17], [1.749, 2.577, 14.823], [4.09, 4.128, 17.863], [0.265, 2.709, 19.562], [7.319, 9.104, 23.979], [2.063, 1.453, 21.962], [9.074, 6.708, 21.981], [9.066, 1.455, 21.962], [2.072, 9.424, 22.159], [5.553, 10.768, 18.349], [0.317, 3.848, 23.984], [5.568, 1.451, 21.961], [10.549, 2.462, 16.621], [3.819, 5.292, 22.456], [2.015, 1.728, 19.9], [7.271, 5.638, 20.476], [5.614, 6.504, 19.731], [3.821, 9.105, 23.978], [2.154, 6.451, 19.592], [5.091, 10.704, 16.258], [2.87, 4.072, 14.405], [3.906, 7.096, 18.47], [3.868, 5.58, 20.391], [5.57, 7.956, 23.558], [7.315, 2.549, 19.551], [5.7, 8.524, 19.666], [4.766, 3.432, 14.268], [7.316, 1.407, 23.918], [3.823, 6.66, 23.93], [9.329, 8.412, 19.344], [3.887, 9.241, 17.114], [1.197, 5.284, 14.959], [3.82, 10.54, 22.442], [3.9, 2.661, 19.428], [0.328, 5.721, 20.239], [7.321, 6.66, 23.936], [2.323, 7.834, 14.959], [9.071, 9.426, 22.168], [3.741, 10.762, 20.355], [9.03, 1.572, 19.833], [5.57, 4.176, 22.164], [0.328, 6.661, 23.939], [2.066, 2.702, 23.55], [9.165, 10.534, 12.2], [5.64, 1.579, 19.852], [7.47, 9.304, 18.687], [6.52, 6.853, 15.715], [0.321, 10.542, 22.444], [0.315, 1.407, 23.919], [9.073, 7.959, 23.564], [0.376, 9.463, 18.569], [7.319, 5.294, 22.461], [9.214, 7.956, 15.067], [3.817, 3.85, 23.979], [0.324, 9.105, 23.977], [4.187, 7.282, 16.13], [6.926, 3.874, 15.877], [1.95, 11.205, 18.193], [8.78, 4.971, 18.517], [1.458, 0.968, 16.22], [9.23, 2.518, 13.089], [3.278, 9.465, 13.59], [10.144, 3.584, 14.678], [9.085, 10.714, 18.401], [0.56, 9.676, 16.571], [7.55, 5.461, 16.913], [5.752, 5.097, 18.204], [0.509, 7.108, 15.676], [0.753, 6.958, 17.684], [7.392, 7.188, 18.415], [2.01, 8.532, 19.462], [3.935, 5.779, 11.491], [2.262, 4.697, 18.503], [3.266, 10.989, 15.393], [7.316, 8.505, 15.024], [0.204, 4.328, 17.829], [7.117, 9.499, 16.717]]}, "run_times": ["melt and quench of 2 cells with the learned potential PET-MAD, 64 runs (166 atoms): 2,068 to 4,930 s each on 4 vCPUs (AMD EPYC, Intel Xeon).", "r²SCAN relaxation in VASP, 128 runs (166 atoms): 1,004 to 11,550 s each on 16 vCPUs (AMD EPYC, Intel Xeon).", "HSE06 single point in VASP, 4 runs (166 atoms): 1,607 to 2,056 s each on 16 vCPUs (AMD EPYC, Intel Xeon)."]}